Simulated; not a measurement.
{"formula": "CdSc2Se4", "space_group": "Fd-3m", "property": "point defect", "of": {"defect": "F on Se's site"}, "method": {"name": "HSE06 supercell at one k-point, with the atoms held where r²SCAN+rVV10 left them after a search in PBEsol, and corrected for its size", "program": "VASP 6.6.1, with our DFT code for the band gap and the permittivities, and pydefect 0.10.1 for the correction"}, "notes": ["Charges from +1 to −1 were calculated, in a supercell of 56 atoms whose images lie 11.2 Å apart. There, at one mean-value k-point, away from Γ, VASP relaxed eleven defect structures with PBEsol, and then, with r²SCAN+rVV10, the best at each charge that the defect held. A relaxation stops, often at its first step in the second functional, once it is predicted to gain under 4 meV more in the first or 8 meV in the second, and that gain is counted. One that runs out of steps may have up to 50 meV left. The size correction (after Kumagai and Oba) uses a static permittivity of 15.5.", "Only the nearest neighbours are listed, so longer bonds may be left out.", "A shallow level's depth isn't the hybrid's own, since the model takes its mass and permittivity from the study in r²SCAN."], "caution": "Some of these results are doubtful; see the notes after them.", "values": {"host_band_gap_eV": 1.36, "stable_charges": [1, 0], "transition_levels": [{"charges": "+1/0", "above_valence_band_eV": 1.34, "below_conduction_band_eV": 0.01, "kind": "shallow donor"}]}, "structure": {"origin_choice": 2, "cell": {"a": 11.229}, "sites": [["Cd", "8a", 0.125, 0.125, 0.125], ["Sc", "16d", 0.5, 0.5, 0.5], ["Se", "32e", 0.2596, 0.2596, 0.2596]], "relaxed_in": "r²SCAN+rVV10", "starting_structure": "a calculated one from the Materials Project"}, "ground_state": {"method": "r²SCAN+rVV10", "program": "our DFT code", "energy_above_hull_meV_per_atom": 0, "magnetic_order": "none"}, "notes_on_the_results": {"notes": ["VASP then ran HSE06 on two of the defect's structures and on the perfect cell, with the atoms held. Those are the states that were stable in r²SCAN or might become so, and the hybrid hasn't tested any other charge. The valence-band top is the perfect cell's highest level, moved by r²SCAN's step from its k-point to the true top, and the gap of 1.4 eV is HSE06's by our DFT code.", "As the Fermi level rises through the gap, the defect's charge goes from +1 to 0. (+1/0) is shallow: no deeper state of its electron was found, and a hydrogen-like model with a calculated band mass of 0.25 free-electron masses binds it by roughly 0.014 eV. No negative state was found to be stable in the gap.", "Counting from the valence-band top, the study from r²SCAN+rVV10's energies, in the same gap, has (+1/0) shallow, about 0.014 eV from the conduction-band bottom by a hydrogen-like model.", "At a charge of +1, it has 2 Sc at 2.10 Å, where Se had 1 Cd at 2.62 Å and 3 Sc at 2.70 Å (of which 1 Cd is now 3.84 Å away and 1 Sc is now 3.30 Å away), and lies 0.8 Å off the site.", "In HSE06 some of the charge is in a band at a charge of 0, so that state is left out.", "At a charge of −1 the extra electrons spread widely from each of the search's usual starting structures that settled in PBEsol, whose conduction band lies too low. So four distorted starting structures were relaxed again at a k-point where that band lies 0.71 eV higher. None gave a settled structure with those electrons localised in the gap. A DX centre isn't ruled out.", "These further numbers aren't settled. A state at a charge of 0 isn't counted, since some of the charge is in a band. If it is counted, then by HSE06's own states, at +1 and 0, (+1/0) lies 0.47 eV inside the conduction band. The energy of so spread an electron depends on the cell. At its one k-point, the perfect crystal's lowest empty level lies 0.60 eV above the conduction-band bottom, and the electron gains up to 0.09 eV by exchange with itself.", "The remaining notes are on the crystal's structure and ground state.", "At its size, the gap in r²SCAN+rVV10 is typically 20 to 40% too narrow, by our tests, and can be under half the real one."], "on_the_method": {"known_error": "Twenty donors' levels were 0.13 eV from measured ones on average, but the eight deeper than 0.1 eV were 0.3 off and the worst 1.2."}}, "run_times": {"this_property": ["Our DFT code, r²SCAN single point, 2 runs (14 atoms): 6 s (3×3×3 k-mesh) and 10 s (5×5×5 k-mesh) on 4 vCPUs (AMD EPYC).", "Our DFT code, r²SCAN single point with band energies, 2 runs (14 atoms, 4×4×4 k-mesh): 10 s (bands at 2 k-points) and 20 s (bands at 32 k-points) on 4 vCPUs (AMD EPYC).", "Our DFT code, HSE06 single point (14 atoms, 4×4×4 k-mesh): 33 s on 16 vCPUs (AMD EPYC 9R45).", "Our DFT code, r²SCAN single point with band energies (14 atoms, 4×4×4 k-mesh, bands at 4 k-points): 5 s on 4 vCPUs (AMD EPYC 9R45).", "Our DFT code, r²SCAN DFPT Γ-point phonons, permittivity and Born charges with their ground state (14 atoms, 4×4×4 k-mesh, 6×6×6 k-mesh for the density and further k-points of its own for the field's response): 2.4 min on 4 vCPUs (Intel Xeon 6975P-C).", "pydefect, finite-size charge corrections, 10 runs: 2 to 3 s each on 4 vCPUs, summing to 21 s.", "Its runs, timed or not, include those on the perfect crystal, and the semilocal search for the defect's structures."]}}